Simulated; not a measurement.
{"formula": "Y5Si3C", "space_group": "P6_3/mcm", "property": "surface energy and work function", "of": {"face": "(1 0 -1 1)", "termination": "half a plane of C, with Y at 0.14 Å beneath it as cut"}, "method": {"name": "r²SCAN on a slab", "program": "dft"}, "notes": ["The cut leaves half of one plane on each side, and a face that ends in a whole plane can have very different values.", "The cut breaks 14.5 Y–Si (3.01 to 3.10 Å), 3.6 Y–C (2.48 Å) and 2.4 Y–Y (3.24 Å) bonds per nm², besides 7.3 Y–Si (3.61 Å) contacts, for the two new faces together.", "The slab is bare and stoichiometric. A learned potential (PET-OMat) chose its cut and starting positions, from which r²SCAN relaxed it, with its middle held."], "caution": "Some of these results are doubtful; see the notes after them.", "values": {"surface_energy_J_per_m2": null, "work_function_eV": null}, "structure": {"cell": {"a": 8.448, "c": 6.476}, "sites": [["Y", "4d", "1/3", "2/3", 0], ["Y", "6g", 0.2217, 0, 0.25], ["Si", "6g", 0.5888, 0, 0.25], ["C", "2b", 0, 0, 0]], "relaxed_in": "r²SCAN", "starting_structure": "a calculated one from the Materials Project", "slab": {"atoms": 108, "thickness_A": 14.5, "surface_cell": {"a": 10.64, "b": 16.0, "gamma": 75.7}}}, "ground_state": {"method": "r²SCAN", "program": "dft", "energy_above_hull_meV_per_atom": 48, "magnetic_order": "none"}, "notes_on_the_results": {"notes": ["More than 3.5 Å below the face, neighbouring atoms move 0.5 Å against each other as the slab relaxes, so it may no longer be a piece of this crystal. So its figures are unreliable, and none is given as a value."], "on_the_method": {"known_error": "None applies, since it gives no value."}}, "run_times": {"this_property": ["The learned potential PET-OMat, first guess at the structure, which DFT may not use (18 atoms): 10 s on 4 vCPUs (AMD EPYC).", "The learned potential PET-OMat, screening and relaxations of candidate slabs, 3 runs (at most 112 atoms): from 84 s (1 face) to 8.3 min (12 faces) on 16 vCPUs, summing to 11 min.", "r²SCAN relaxation in a fixed cell, 4 runs (cell with vacuum): from 47 s (36 atoms, 30 k-points, 5 steps) to 4.2 min (108 atoms, 12 k-points, 7 steps) on 16 vCPUs (AMD EPYC), summing to 11 min.", "r²SCAN single point, 8 runs: from 33 s (36 atoms, 63 k-points, cell with vacuum) to 3.4 min (108 atoms, 24 k-points, cell with vacuum) on 16 vCPUs (AMD EPYC), summing to 13 min.", "Together these used 9.5 vCPU-hours.", "These runs were for 4 cuts of its faces together."]}}